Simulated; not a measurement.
{"formula": "C7H9NO6S", "space_group": "P-1", "property": "effective masses", "method": {"name": "r²SCAN+rVV10 without spin–orbit coupling or phonons, as the bare bands' conductivity masses, averaged over each edge's carriers at 300 K", "program": "The DFT code and BoltzTraP2 26.3.1", "known_error": "We have no test on crystals of molecules or on bands as narrow as its electrons', whose masses depend strongly on the functional, and whose real carriers often hop as small polarons."}, "notes": ["A carrier's mass is the harmonic mean over directions.", "The distance to the next band is the least at one k-point, among the states within 0.1 eV of the edge.", "Values are capped at 50 mₑ. A heavier mass is only rough, and the interpolation's noise can make it far too light.", "Coordinates of k are in the reciprocal axes of the conventional cell.", "The remaining notes are on the crystal's structure and ground state.", "In a crystal of molecules, the gap in r²SCAN+rVV10 was typically 35 to 45% narrower than by G₀W₀ in our tests."], "structure": {"cell": {"a": 5.069, "b": 7.428, "c": 11.769, "alpha": 93.11, "beta": 95.42, "gamma": 91.31}, "sites": [["C", "2i", -0.0072, 0.2415, 0.4856], ["C", "2i", 0.049, 0.7668, 0.3919], ["C", "2i", 0.0846, 0.2542, 0.2591], ["C", "2i", 0.1357, 0.8412, 0.7129], ["C", "2i", 0.1825, 0.8466, 0.5989], ["C", "2i", 0.2139, 0.3365, 0.4555], ["C", "2i", 0.2598, 0.3453, 0.3417], ["H", "2i", 0.0394, 0.7608, 0.9132], ["H", "2i", 0.1722, 0.2573, 0.819], ["H", "2i", 0.2386, 0.3675, 0.1217], ["H", "2i", 0.2505, 0.1414, 0.1213], ["H", "2i", 0.2682, 0.9117, 0.779], ["H", "2i", 0.2972, 0.854, 0.2911], ["H", "2i", 0.3527, 0.9219, 0.5757], ["H", "2i", 0.3481, 0.4019, 0.523], ["H", "2i", 0.4279, 0.4212, 0.3165], ["O", "2i", 0.1183, 0.2907, 0.6846], ["O", "2i", 0.2786, 0.8412, 0.3747], ["O", "2i", 0.2457, 0.2327, 0.899], ["O", "2i", 0.3596, 0.5888, 0.134], ["O", "2i", 0.3606, 0.911, 0.1671], ["O", "2i", 0.3671, 0.7842, 0.9726], ["N", "2i", 0.1374, 0.2515, 0.1396], ["S", "2i", 0.4423, 0.7594, 0.0928]], "relaxed_in": "r²SCAN+rVV10", "starting_structure": "a measured one from the Crystallography Open Database"}, "values": {"electron_mass_mₑ": 3.6, "electron_masses_by_direction_mₑ": {"at 5° from [1−10]": 1.9, "at 17° from [110]": 3.2, "normal to the ab plane": "over 50"}, "electron_density_of_states_mass_mₑ": 4.1, "effective_density_of_conduction_states_at_300_K_per_cm3": 2.1e+20, "conduction_bottom_at": "zone-boundary point k = (0.5, 0, 0)", "distance_to_the_next_conduction_band_eV": 0.43, "hole_mass_mₑ": 2.2, "hole_masses_by_direction_mₑ": {"at 3° from a": 0.88, "at 4° from b": 4.3, "normal to the ab plane": "over 50"}, "hole_density_of_states_mass_mₑ": 3.4, "effective_density_of_valence_states_at_300_K_per_cm3": 1.6e+20, "valence_top_at": "zone-boundary point k = (0.5, −0.5, 0)", "distance_to_the_next_valence_band_eV": 0.05}, "ground_state": {"method": "r²SCAN+rVV10", "program": "dft", "energy_above_hull_meV_per_atom": 140, "magnetic_order": "none"}, "notes_on_the_results": {"notes": ["Electrons, whose edge lies at the zone-boundary point k = (0.5, 0, 0): 1.94 mₑ at 5° from [1−10], 3.17 at 17° from [110] and 1500 normal to the ab plane, with a harmonic mean of 3.61. Their density-of-states mass, with all bands and valleys, is 4.14 mₑ. At the edge's own wavevector, the next band lies 0.70 eV higher. Among the states within 0.1 eV of the edge, that vertical distance falls to about 0.43 eV.", "Holes, whose edge lies at the zone-boundary point k = (0.5, −0.5, 0): 0.88 mₑ at 3° from a, 4.28 at 4° from b and 640 normal to the ab plane, with a harmonic mean of 2.18. Their density-of-states mass, with all bands and valleys, is 3.43 mₑ. At the edge's own wavevector, the next band lies 0.08 eV lower. Among the states within 0.1 eV of the edge, that vertical distance falls to about 0.05 eV.", "The remaining notes are on the crystal's structure and ground state.", "Its volume ends 5% smaller than in the measured structure from which it began. The calculation leaves out thermal and zero-point expansion."]}, "run_times": {"this_property": ["r²SCAN+rVV10 single point with band energies, 5 runs (48 atoms, 24 k-points): from 27 s (bands at 61 k-points) to 56 s (bands at 320 k-points) on 16 vCPUs (Intel Xeon), summing to 3.6 min.", "BoltzTraP2, band interpolation and Boltzmann transport (48 atoms, 6 bands, 580 irreducible k-points): 6 s on 4 vCPUs (AMD EPYC).", "Together these used 58 vCPU-minutes."]}}